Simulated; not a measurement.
{"material": "amorphous SiO₂/largely crystalline HfO₂ with an oxide layer of 75% Sr and 25% In", "family": "dipole layers between amorphous silica and largely crystalline hafnia", "design": {"dopant": "Sr", "codopant": "In", "share": 25}, "added_cations_1e14_per_cm2": {"In": 1.81, "Sr": 5.44}, "method": "Learned potentials made this structure. NEP89 quenched the two films, and PET-MAD relaxed them, and then, with every mass set to 25 u, melted the middle of the stack at 5000 K, held it at 3200 K for 4.5 ps, cooled it to 1400 K in 9 ps and then to 100 K, and relaxed it. r²SCAN at 500 eV (PAW, Γ point, dipole correction) then relaxed it for up to 12 steps, towards 0.12 eV/Å. Atoms tagged 0 stayed where the potentials put them, and those tagged 2 moved as one body. The undoped stacks' and crystalline oxides' values were calculated beforehand in the DFT code, with the same PAW files. A threshold shift is the vacuum step of a blank, which is the same stack with a layer of HfO₂, less this stack's.", "check_against_measurements": "This method missed its check: for six elements, differences between mean shifts were 0.32 V off, where 0.25 was allowed and predicting no change gives 0.44. That supports a large change's direction, and not its size. The other quantities are unchecked. No measured shift was compared for In. Measured with Sr alone, in other stacks: the most negative of five caps of unknown dose (Kirsch et al., Applied Physics Letters, 2008), whose shifts were 0.25 to 0.6 V in size (Sivasubramani et al., VLSI Symposium 2007).", "limits": "There is no silicon channel, gate metal or fixed charge, and the layer was put at the interface by hand. The potentials have no explicit long-range electrostatics. PET-MAD's energies favour large dipoles more than r²SCAN's do, so it probably exaggerates differences between layers. The slab's free faces can set its gap. The melt's height is fixed by an assumed volume for each oxide, which the added thickness mostly repeats.", "note": "This is one small glass. Its step scatters from glass to glass by 0.6 to 1.2 V, depending on the layer, so only the mean of many is a prediction. A state's shares are as the DFT code divides it among the atoms, and another division would give other shares.", "zero_of_the_shifts": "The blank only adds HfO₂ to HfO₂, which should shift nothing, yet its vacuum step lies 0.26 ± 0.05 V from that of the stack with no layer, for an unknown cause. So the zero of these shifts is unsure by about that much, and those from the blank were mostly more negative than the measured ones.", "threshold_shift_of_all_cells_V": {"mean": -1.067, "standard_error": 0.08, "cells": 127, "mean_from_the_stack_with_no_layer": -0.805}, "r2SCAN": {"vacuum_step_hafnia_less_silica_eV": -0.114, "slab_gap_eV": 3.541, "highest_filled_state_shares": {"O": 0.95, "Si": 0.0, "Hf": 0.05, "Sr": 0.0, "In": 0.0}, "lowest_empty_state_shares": {"O": 0.58, "Si": 0.05, "Hf": 0.05, "Sr": 0.09, "In": 0.23}, "threshold_shift_V": -1.153, "largest_force_left_eV_per_angstrom": 0.068, "dopants": {"In": {"effective_coordination_number": 4.67, "oxygen_bond_angstrom": 2.11, "share_of_its_oxygens_on_Si": 0.56, "share_of_its_oxygens_on_Hf": 0.44}, "Sr": {"effective_coordination_number": 5.2, "oxygen_bond_angstrom": 2.53, "share_of_its_oxygens_on_Si": 0.64, "share_of_its_oxygens_on_Hf": 0.36}}, "Si_O_Si_bridges": 44, "oxygens_on_one_Si": 9, "O_O_bonds": 0}, "structure_from_the_learned_potentials": {"cell_angstrom": [10.5, 10.5, 29.0], "elements": "O O Si O O O O O O Si Si O Si Si Si O O O Si O O O Si O O O Si Si O O Si O O O Si O Si O O Si O O O O O Si O Si O Si Si O O Si Si Si O O O O O Si O O O O Si Si O O O O Hf O O Hf Hf O O Hf O O O Hf O O O O O O O O O Hf O O O Hf Hf O O Hf O Hf O O Hf O Hf O Hf O O O Hf O Hf Hf O O O O O Hf Hf O Hf Hf Hf Hf O O O O O O Hf O O O O Hf O O O O Sr O O O In Sr O O In Sr O O Sr Sr Sr", "tags": "01111011100000101111101111100001011011100010001001100011011011101101010121122121111122211211222211222111122221212111122222112112111111221122222211111111111111111", "positions_angstrom": [[4.499, 5.243, 8.004], [1.86, 3.019, 9.894], [6.973, 5.455, 11.516], [5.288, 8.317, 13.905], [1.667, 1.595, 13.736], [5.368, 9.921, 7.834], [7.232, 7.724, 15.113], [9.314, 0.145, 9.529], [7.0, 10.343, 14.136], [0.792, 3.009, 8.654], [7.914, 2.068, 6.38], [8.447, 5.785, 8.513], [2.76, 0.124, 5.64], [0.438, 2.083, 5.87], [8.587, 6.859, 9.666], [2.792, 8.955, 5.226], [0.361, 7.433, 12.677], [9.953, 7.803, 9.529], [0.108, 8.979, 12.283], [8.437, 6.007, 11.028], [0.198, 10.008, 13.502], [0.823, 3.657, 5.485], [2.795, 9.072, 11.104], [6.054, 0.983, 9.847], [7.662, 8.3, 9.712], [7.972, 1.933, 11.023], [2.459, 4.071, 11.012], [3.788, 9.513, 8.027], [1.086, 4.467, 7.936], [6.609, 2.054, 5.375], [2.963, 7.455, 6.057], [1.2, 9.422, 11.139], [4.731, 3.863, 5.75], [6.832, 3.905, 11.914], [4.933, 4.856, 9.532], [4.02, 1.155, 5.221], [1.748, 6.55, 12.495], [9.571, 1.837, 14.036], [6.687, 6.367, 12.82], [8.201, 5.135, 7.056], [9.337, 1.757, 5.627], [6.716, 5.608, 6.487], [10.483, 1.386, 11.573], [8.079, 3.522, 7.084], [2.84, 0.066, 7.259], [6.01, 0.874, 8.249], [5.622, 3.4, 9.774], [5.057, 2.26, 5.907], [9.622, 5.495, 6.286], [9.397, 1.574, 10.388], [6.369, 2.433, 10.912], [3.342, 8.028, 7.534], [1.396, 0.926, 5.179], [5.08, 5.308, 6.475], [0.215, 1.153, 13.174], [6.37, 9.157, 14.951], [7.493, 1.018, 7.57], [5.155, 5.864, 14.988], [2.821, 7.522, 11.683], [1.676, 6.366, 6.074], [3.538, 5.009, 10.284], [6.107, 6.861, 14.23], [9.866, 2.77, 9.412], [4.261, 6.503, 5.676], [3.451, 9.379, 9.642], [5.984, 5.884, 10.271], [0.707, 5.04, 6.423], [9.088, 9.135, 9.999], [0.707, 1.94, 7.452], [3.181, 3.321, 12.226], [5.08, 1.998, 7.52], [5.639, 1.694, 12.183], [9.052, 4.787, 22.282], [5.625, 10.273, 20.145], [7.382, 10.338, 18.189], [3.801, 2.2, 23.387], [7.301, 2.201, 23.389], [3.941, 2.484, 17.869], [5.55, 6.149, 23.762], [1.983, 9.174, 18.36], [2.019, 10.339, 20.076], [9.043, 5.078, 20.06], [0.265, 7.966, 18.012], [9.046, 9.061, 18.595], [0.297, 8.924, 22.006], [9.053, 3.345, 23.811], [3.8, 8.923, 22.003], [3.832, 5.058, 18.155], [7.13, 2.575, 18.076], [3.804, 6.201, 21.803], [5.52, 7.55, 19.833], [7.381, 7.871, 18.149], [7.295, 8.922, 22.004], [9.045, 10.036, 22.289], [7.298, 6.203, 21.803], [9.046, 0.901, 23.761], [2.029, 5.099, 20.082], [0.316, 6.467, 19.644], [5.548, 10.039, 22.292], [7.305, 3.673, 21.995], [2.05, 3.342, 23.805], [0.271, 1.293, 19.708], [5.502, 2.372, 20.002], [5.538, 3.817, 18.559], [7.179, 5.083, 18.176], [0.301, 6.203, 21.802], [5.553, 4.789, 22.28], [5.549, 0.904, 23.768], [0.297, 7.446, 23.392], [9.058, 10.304, 20.189], [3.799, 7.447, 23.392], [2.168, 6.193, 14.014], [9.044, 8.591, 23.816], [5.535, 5.056, 20.166], [8.894, 3.765, 18.264], [2.035, 7.628, 19.819], [7.327, 6.435, 19.668], [0.299, 2.2, 23.386], [2.048, 6.147, 23.758], [3.803, 3.671, 21.993], [2.049, 0.9, 23.759], [0.296, 0.952, 21.802], [9.091, 7.602, 19.98], [7.271, 1.21, 19.667], [7.295, 7.447, 23.393], [5.453, 9.503, 16.256], [2.018, 3.866, 18.273], [2.048, 10.034, 22.287], [5.645, 9.04, 18.451], [3.743, 6.488, 19.619], [3.95, 10.387, 18.304], [0.268, 2.685, 18.22], [2.125, 2.376, 19.787], [3.743, 7.891, 17.977], [3.806, 0.952, 21.804], [2.048, 8.59, 23.814], [3.802, 1.268, 19.744], [0.162, 10.488, 18.147], [7.296, 0.953, 21.805], [0.301, 3.672, 21.991], [5.546, 8.594, 23.821], [2.052, 4.786, 22.28], [9.049, 6.149, 23.76], [5.551, 3.347, 23.806], [9.116, 9.174, 11.639], [9.082, 3.677, 16.301], [0.053, 5.349, 15.665], [2.301, 9.912, 16.378], [1.828, 3.766, 16.263], [8.969, 2.312, 19.845], [3.923, 0.769, 16.392], [7.252, 2.258, 14.177], [3.666, 9.983, 12.12], [0.327, 5.224, 18.061], [3.609, 1.404, 12.889], [3.403, 7.819, 15.514], [4.503, 1.838, 14.771], [1.418, 5.185, 11.647], [6.184, 9.747, 11.748], [3.489, 4.136, 14.62], [0.376, 1.624, 16.091]]}, "structure_after_r2SCAN": {"cell_angstrom": [10.5, 10.5, 29.0], "elements": "O O Si O O O O O O Si Si O Si Si Si O O O Si O O O Si O O O Si Si O O Si O O O Si O Si O O Si O O O O O Si O Si O Si Si O O Si Si Si O O O O O Si O O O O Si Si O O O O Hf O O Hf Hf O O Hf O O O Hf O O O O O O O O O Hf O O O Hf Hf O O Hf O Hf O O Hf O Hf O Hf O O O Hf O Hf Hf O O O O O Hf Hf O Hf Hf Hf Hf O O O O O O Hf O O O O Hf O O O O Sr O O O In Sr O O In Sr O O Sr Sr Sr", "tags": "01111011100000101111101111100001011011100010001001100011011011101101010121122121111122211211222211222111122221212111122222112112111111221122222211111111111111111", "positions_angstrom": [[4.499, 5.243, 8.004], [1.84, 3.044, 9.908], [6.94, 5.517, 11.527], [5.227, 8.422, 13.784], [1.597, 1.681, 13.635], [5.368, 9.921, 7.834], [7.113, 7.867, 15.09], [9.285, 0.186, 9.441], [6.925, 10.472, 14.116], [0.792, 3.009, 8.654], [7.914, 2.068, 6.38], [8.447, 5.785, 8.513], [2.76, 0.124, 5.64], [0.438, 2.083, 5.87], [8.551, 6.903, 9.633], [2.792, 8.955, 5.226], [0.268, 7.516, 12.581], [9.914, 7.848, 9.485], [0.041, 9.068, 12.204], [8.385, 6.104, 11.025], [0.128, 10.078, 13.434], [0.823, 3.657, 5.485], [2.743, 9.157, 11.083], [6.01, 1.021, 9.835], [7.62, 8.336, 9.626], [7.932, 1.972, 10.941], [2.398, 4.165, 10.986], [3.788, 9.513, 8.027], [1.086, 4.467, 7.936], [6.609, 2.054, 5.375], [2.963, 7.455, 6.057], [1.146, 9.492, 11.065], [4.731, 3.863, 5.75], [6.844, 3.954, 11.874], [4.89, 4.905, 9.547], [4.02, 1.155, 5.221], [1.658, 6.639, 12.42], [9.484, 1.911, 13.927], [6.667, 6.363, 12.879], [8.201, 5.135, 7.056], [9.337, 1.757, 5.627], [6.716, 5.608, 6.487], [10.44, 1.412, 11.491], [8.079, 3.522, 7.084], [2.84, 0.066, 7.259], [6.01, 0.874, 8.249], [5.568, 3.449, 9.773], [5.057, 2.26, 5.907], [9.622, 5.495, 6.286], [9.353, 1.607, 10.32], [6.346, 2.505, 10.904], [3.342, 8.028, 7.534], [1.396, 0.926, 5.179], [5.08, 5.308, 6.475], [0.146, 1.222, 13.098], [6.244, 9.288, 14.887], [7.493, 1.018, 7.57], [5.01, 6.045, 14.987], [2.761, 7.608, 11.657], [1.676, 6.366, 6.074], [3.468, 5.093, 10.234], [6.011, 6.976, 14.212], [9.842, 2.81, 9.36], [4.261, 6.503, 5.676], [3.437, 9.417, 9.63], [5.923, 5.94, 10.302], [0.707, 5.04, 6.423], [9.035, 9.183, 9.919], [0.707, 1.94, 7.452], [3.133, 3.484, 12.229], [5.08, 1.998, 7.52], [5.591, 1.78, 12.156], [8.78, 5.089, 22.093], [5.356, 10.573, 19.964], [7.105, 10.607, 18.0], [3.528, 2.502, 23.198], [7.028, 2.503, 23.2], [3.695, 2.734, 17.665], [5.277, 6.451, 23.574], [1.712, 9.429, 18.206], [1.756, 10.63, 19.894], [8.789, 5.363, 19.843], [-0.007, 8.236, 17.854], [8.778, 9.332, 18.427], [0.024, 9.225, 21.817], [8.781, 3.647, 23.622], [3.528, 9.225, 21.814], [3.551, 5.317, 17.96], [6.846, 2.836, 17.86], [3.532, 6.503, 21.615], [5.25, 7.83, 19.681], [7.111, 8.139, 17.989], [7.022, 9.224, 21.816], [8.773, 10.337, 22.1], [7.026, 6.505, 21.615], [8.774, 1.203, 23.573], [1.744, 5.384, 19.887], [0.036, 6.744, 19.449], [5.276, 10.341, 22.103], [7.033, 3.974, 21.807], [1.777, 3.644, 23.616], [-0.006, 1.572, 19.532], [5.234, 2.669, 19.815], [5.265, 4.094, 18.368], [6.912, 5.35, 17.984], [0.029, 6.505, 21.614], [5.281, 5.091, 22.092], [5.277, 1.206, 23.579], [0.025, 7.748, 23.203], [8.788, 10.605, 19.994], [3.527, 7.749, 23.203], [2.052, 6.297, 13.941], [8.772, 8.893, 23.628], [5.26, 5.344, 19.964], [8.614, 4.022, 18.056], [1.767, 7.908, 19.647], [7.06, 6.705, 19.484], [0.027, 2.502, 23.197], [1.776, 6.449, 23.57], [3.531, 3.973, 21.805], [1.776, 1.202, 23.57], [0.024, 1.254, 21.614], [8.82, 7.891, 19.812], [6.993, 1.492, 19.476], [7.023, 7.749, 23.204], [5.224, 9.645, 16.106], [1.731, 4.141, 18.109], [1.776, 10.336, 22.098], [5.378, 9.293, 18.311], [3.478, 6.755, 19.437], [3.686, 10.634, 18.144], [-0.012, 2.961, 18.05], [1.865, 2.659, 19.593], [3.485, 8.138, 17.813], [3.534, 1.254, 21.616], [1.776, 8.892, 23.626], [3.543, 1.547, 19.565], [-0.084, 10.756, 17.977], [7.024, 1.255, 21.617], [0.029, 3.974, 21.803], [5.274, 8.896, 23.632], [1.78, 5.088, 22.092], [8.777, 6.451, 23.572], [5.279, 3.649, 23.618], [9.048, 9.257, 11.557], [8.79, 3.872, 16.076], [-0.158, 5.519, 15.425], [2.065, 10.143, 16.208], [1.563, 3.964, 16.099], [8.68, 2.606, 19.642], [3.698, 0.976, 16.244], [7.194, 2.42, 14.299], [3.585, 10.091, 12.098], [0.067, 5.501, 17.837], [3.554, 1.546, 12.818], [3.226, 8.032, 15.373], [4.424, 2.016, 14.688], [1.328, 5.281, 11.56], [6.163, 9.878, 11.758], [3.374, 4.3, 14.648], [0.24, 1.802, 15.976]]}, "run_times": ["melt and quench of 2 cells with the learned potential PET-MAD, 64 runs (161 atoms): 3,834 to 8,552 s each on 4 vCPUs (AMD EPYC).", "r²SCAN relaxation, 128 runs (161 atoms): 103 to 1,333 s each on 16 vCPUs (AMD EPYC, Intel Xeon).", "HSE06 single point, 4 runs (161 atoms): 414 to 574 s each on 16 vCPUs (AMD EPYC)."]}